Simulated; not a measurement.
{"material": "Pm-3m TmMg(110) on I4/m Nb₂₁S₈(110)", "family": "joints between two conductors", "design": {"substrate": "Nb21S8", "film": "TmMg", "fit": 1}, "method": "One abrupt interface between two stoichiometric slabs in vacuum, at 0 K, with the film strained to the substrate. Indices are on the axes of each space group's standard setting. Each crystal was relaxed beforehand in r²SCAN+rVV10 in VASP. The learned potential PET-MAD ranked its faces and endings, and with D3 chose the arrangement, and but for magnetic metals and some other magnets set the film's thinning and inner displacements and each slab's far face, which DFT holds as they are. r²SCAN+rVV10 in our DFT code (PAW, 480 eV, dipole correction) relaxed up to 6 Å on each side of the interface, and the same atoms of each slab alone, for up to three pairs of endings. The values are those of the pair with the highest work of separation less the cost of its two cuts, which is the potential's less what the bare slabs gain in DFT.", "check_against_measurements": {"summary": "The works were compared with published values for 30 pairs. The 6 pairs of solid elements, whose values rest on estimated surface energies, were 0.27 J/m² off (root mean square), but the 24 of a metal on a carbide, nitride or boride, mostly measured as liquid drops and then raised by 28% (the median by which the solid metals' calculated surface energies exceed their liquids' measured surface tensions), were 1.3 J/m² too high on average, and their differences hardly beat predicting none (1.15 against 1.26 J/m²). The work functions of 41 faces, nearly all of elements, were 0.31 eV off, and 0.11 eV too low on average. Works between other compounds, and the distance, are unchecked. About a fifth of the library was added after this comparison: most of its magnets, ordered alloys and semimetals, every crystal of over 24 atoms, and those with Pr, Nd or a noble gas.", "properties": {"work of separation": {"bar": "missed, with an error in a change of 1.18 J/m², against a bar of 0.45 and 1.44 for predicting no change", "least_change_taken_as_resolved": "1.45 J/m²"}, "contact potential": {"bar": "missed, with an error in a change of 0.41 eV, against a bar of 0.30 and 0.82 for predicting no change", "least_change_taken_as_resolved": "0.45 eV"}}}, "known_limit": "Where our DFT code holds a lanthanide's 4f shell in the core, it uses pslibrary's PAW files with an added f projector. That projector was set by agreement with VASP, so a repeat in VASP isn't wholly independent.", "warnings": ["The 4f electrons of Tm are held in the core, as for a trivalent atom, by pslibrary's PAW files with an added f projector that was set by agreement with VASP.", "Only those faces of Nb₂₁S₈ that have small cells were tried, so it may have one of lower energy.", "Nothing tests how far the two crystals would react in time, or whether this interface could be grown. Other faces, endings or oxygen contents can give very different values."], "caution": "Some of these results are doubtful; see the notes after them.", "substrate": {"formula": "Nb21S8", "space_group": "I4/m", "lattice_lengths_A": [16.8, 16.8, 3.359], "face": "(110)", "cells_in_the_ending": 1, "outer_planes_before_relaxing": "Nb, Nb at 0.5 Å, Nb₂ at 1.4 Å, NbS at 2.0 Å", "on_the_relaxed_bare_face": "each element's outermost atom lies at a depth of 0.0 Å for S and 0.0 Å for Nb", "bare_work_function_eV": 3.72}, "film": {"formula": "TmMg", "space_group": "Pm-3m", "lattice_lengths_A": [3.736, 3.736, 3.736], "face": "(110)", "cells_in_the_ending": 1, "outer_planes_before_relaxing": "TmMg, TmMg at 2.6 Å", "on_the_relaxed_bare_face": "each element's outermost atom lies at a depth of 0.0 Å for Mg and 0.4 Å for Tm", "note": "The lattice lengths are the unstrained crystal's, and the bare levels the strained film's.", "bare_work_function_eV": 3.81}, "fit": "4 cells of TmMg(110) on 2 of Nb₂₁S₈(110), with [1-1-1] along [001], in 79.8 Å² and 98 atoms; the film is strained by +4.6% and −3.4% in the plane and +0.8% along its normal", "values": {"work_of_separation_J_per_m2": 2.82, "shortest_distance_across_A": 2.85, "contact_potential_eV": 0.09}, "standard_errors": {}, "definitions": {"work_of_separation_J_per_m2": "The energy to part the interface into two relaxed slabs, with the film still strained.", "shortest_distance_across_A": "The shortest distance between an atom of the substrate and one of the film.", "contact_potential_eV": "The film's work function less the substrate's, on the bare faces that join."}, "search": ["the learned potential PET-MAD, with D3's dispersion, relaxed 32 placings of 2 pairs of endings, and has a work of separation of 3.05 J/m² for this one", "Nb₂₁S₈ ends, before relaxing and in one cell of its face, in Nb, Nb at 0.5 Å, Nb₂ at 1.4 Å, NbS at 2.0 Å", "TmMg ends, before relaxing and in one cell of its face, in TmMg, TmMg at 2.6 Å", "the potential has no spin, and was given Y in place of Tm"], "other_endings": ["in the same DFT with Nb₂₁S₈ ending in Nb₂S, S at 0.6 Å, NbS at 1.4 Å, Nb₃ at 2.4 Å, which ranks 0.73 J/m² behind: contact potential +0.39 eV and work of separation 2.32 J/m², with a bare work function of 3.42 eV for Nb₂₁S₈ and Mg–S nearest across (its joined cell's furthest atom, of Tm, moved 1.14 Å)"], "bonding": "shortest distance across 2.85 Å (Mg–Nb, the film's atom first); contacts within 1.17 times their covalent radii and 0.7 Å of both atoms' shortest: Mg–Nb 18.8 per nm² at 2.85–3.34 Å, Tm–Nb 18.8 per nm² at 2.88–3.56 Å, Tm–S 1.3 per nm² at 3.06 Å", "structure": {"cell_A": [[-6.718, 0.0, 0.0], [1.68, -11.88, 0.0], [0.0, 0.0, 38.4]], "symbols": "S Nb Nb S Nb S Nb Nb Nb S Nb S Nb Nb S Nb Nb Nb Nb S Nb Nb Nb Nb S Nb Nb Nb Nb S Nb Nb S Nb S Nb Nb Nb S Nb S Nb Nb S Nb Nb Nb Nb S Nb Nb Nb Nb S Nb Nb Nb Nb Tm Mg Tm Mg Tm Mg Tm Mg Tm Mg Tm Mg Tm Mg Tm Mg Tm Mg Tm Mg Tm Mg Tm Mg Tm Mg Tm Mg Tm Mg Tm Mg Tm Mg Tm Mg Tm Mg Tm Mg", "substrate_atoms": 58, "positions_from_the_learned_potential_A": [[-5.04, -1.01, 7.31], [0.0, -4.74, 7.72], [-5.03, -11.04, 7.87], [-5.04, -6.57, 8.12], [0.0, -2.26, 8.8], [0.0, -9.43, 8.8], [-5.04, -4.66, 9.79], [0.0, -11.87, 9.74], [-0.0, -7.24, 9.93], [-5.04, -2.37, 10.69], [-5.04, -9.69, 10.76], [0.0, -5.04, 11.7], [0.0, -1.01, 12.03], [-5.04, -6.79, 12.2], [0.0, -10.99, 12.18], [-5.04, -3.53, 12.89], [-0.0, -8.81, 13.3], [0.0, -5.56, 14.23], [-5.03, -0.05, 14.48], [-5.05, -10.06, 14.83], [0.03, -2.3, 14.88], [-5.05, -7.46, 15.36], [-5.03, -4.33, 16.1], [-0.02, -9.46, 16.56], [-5.02, -1.67, 16.72], [-5.01, -11.75, 17.13], [-0.04, -6.24, 17.48], [0.04, -3.08, 17.9], [-5.08, -8.18, 18.33], [-1.68, -1.01, 7.31], [-3.36, -4.74, 7.72], [-1.67, -11.04, 7.87], [-1.68, -6.57, 8.12], [-3.36, -2.26, 8.8], [-3.36, -9.43, 8.8], [-1.68, -4.66, 9.79], [-3.35, -11.87, 9.74], [-3.36, -7.24, 9.93], [-1.68, -2.37, 10.69], [-1.68, -9.69, 10.76], [-3.36, -5.04, 11.7], [-3.36, -1.01, 12.03], [-1.68, -6.79, 12.2], [-3.36, -10.99, 12.18], [-1.68, -3.53, 12.89], [-3.36, -8.81, 13.3], [-3.37, -5.56, 14.23], [-1.68, -0.06, 14.47], [-1.69, -10.05, 14.83], [-3.35, -2.3, 14.89], [-1.69, -7.46, 15.36], [-1.66, -4.32, 16.11], [-3.37, -9.44, 16.56], [-1.64, -1.64, 16.66], [-1.67, -11.76, 17.12], [-3.37, -6.2, 17.46], [-3.26, -3.07, 17.86], [-1.78, -8.18, 18.37], [-2.06, -4.44, 30.87], [-3.32, -7.4, 31.09], [-4.37, -5.92, 28.34], [-1.01, -5.92, 28.22], [-2.07, -4.44, 25.56], [-3.33, -7.41, 25.56], [-4.58, -5.9, 23.0], [-1.29, -5.85, 22.98], [-1.76, -4.58, 20.01], [-3.39, -7.24, 20.52], [0.04, -7.41, 30.87], [-1.22, -10.37, 31.09], [-2.27, -8.89, 28.34], [1.09, -8.89, 28.22], [0.03, -7.41, 25.56], [-1.23, -10.38, 25.56], [-2.08, -8.96, 22.85], [-5.34, -9.06, 22.83], [0.01, -7.4, 20.64], [-0.45, -10.46, 19.58], [-4.58, -10.38, 30.87], [-0.8, -1.46, 31.09], [-0.18, -11.86, 28.34], [-3.53, -11.86, 28.22], [-4.59, -10.38, 25.56], [-0.81, -1.47, 25.56], [-1.87, -0.01, 22.74], [-5.22, -0.01, 22.86], [-3.84, -10.35, 19.9], [-1.22, -1.33, 19.77], [-4.16, -1.47, 30.87], [-5.42, -4.43, 31.09], [0.24, -2.95, 28.34], [-3.11, -2.95, 28.22], [-4.17, -1.47, 25.56], [-5.42, -4.44, 25.56], [0.19, -2.98, 22.63], [-3.16, -2.99, 22.7], [-4.61, -1.49, 19.88], [-5.08, -4.75, 19.72]], "relaxed_positions_A": [[-5.04, -1.01, 7.31], [0.0, -4.74, 7.72], [-5.03, -11.04, 7.87], [-5.04, -6.57, 8.12], [0.0, -2.26, 8.8], [0.0, -9.43, 8.8], [-5.04, -4.66, 9.79], [0.0, -11.87, 9.74], [-0.0, -7.24, 9.93], [-5.04, -2.37, 10.69], [-5.04, -9.69, 10.76], [0.0, -5.04, 11.7], [0.0, -1.01, 12.03], [-5.04, -6.79, 12.2], [0.0, -10.99, 12.18], [-5.04, -3.53, 12.89], [0.0, -8.81, 13.29], [0.01, -5.57, 14.24], [-5.03, -0.05, 14.46], [-5.04, -10.05, 14.81], [0.01, -2.29, 14.93], [-5.04, -7.47, 15.36], [-5.03, -4.34, 16.08], [-0.01, -9.47, 16.55], [-5.03, -1.7, 16.77], [-5.01, -11.76, 17.18], [-0.03, -6.22, 17.48], [0.04, -3.16, 17.92], [-5.03, -8.14, 18.39], [-1.68, -1.01, 7.31], [-3.36, -4.74, 7.72], [-1.67, -11.04, 7.87], [-1.68, -6.57, 8.12], [-3.36, -2.26, 8.8], [-3.36, -9.43, 8.8], [-1.68, -4.66, 9.79], [-3.35, -11.87, 9.74], [-3.36, -7.24, 9.93], [-1.68, -2.37, 10.69], [-1.68, -9.69, 10.76], [-3.36, -5.04, 11.7], [-3.36, -1.01, 12.03], [-1.68, -6.79, 12.2], [-3.36, -10.99, 12.18], [-1.68, -3.53, 12.89], [-3.35, -8.81, 13.3], [-3.36, -5.56, 14.24], [-1.68, -0.06, 14.47], [-1.68, -10.05, 14.81], [-3.36, -2.29, 14.93], [-1.68, -7.48, 15.36], [-1.67, -4.33, 16.11], [-3.37, -9.44, 16.55], [-1.64, -1.69, 16.74], [-1.68, -11.77, 17.16], [-3.37, -6.17, 17.45], [-3.31, -3.12, 17.9], [-1.78, -8.15, 18.39], [-2.12, -4.46, 30.74], [-3.38, -7.43, 30.96], [-4.43, -5.95, 28.22], [-1.07, -5.95, 28.1], [-2.12, -4.47, 25.43], [-3.38, -7.44, 25.43], [-4.71, -5.98, 22.96], [-1.4, -5.9, 22.88], [-1.71, -4.65, 19.96], [-3.37, -7.21, 20.56], [-0.02, -7.43, 30.74], [-1.28, -10.4, 30.96], [-2.33, -8.92, 28.22], [1.03, -8.92, 28.1], [-0.02, -7.44, 25.43], [-1.28, -10.41, 25.43], [-2.1, -9.0, 22.77], [-5.35, -9.16, 22.66], [-0.02, -7.42, 20.6], [-0.25, -10.43, 19.55], [-4.64, -10.4, 30.74], [-0.86, -1.49, 30.96], [-0.23, -11.89, 28.22], [-3.59, -11.89, 28.1], [-4.64, -10.41, 25.43], [-0.86, -1.5, 25.43], [-2.0, -0.08, 22.69], [-5.33, -0.03, 22.75], [-3.6, -10.34, 19.8], [-1.36, -1.39, 19.74], [-4.22, -1.49, 30.74], [-5.48, -4.46, 30.96], [0.19, -2.98, 28.22], [-3.17, -2.98, 28.1], [-4.22, -1.5, 25.43], [-5.48, -4.47, 25.43], [0.11, -3.04, 22.54], [-3.25, -3.08, 22.56], [-4.77, -1.53, 19.81], [-5.05, -4.81, 19.76]], "largest_force_eV_per_A": 0.079}, "notes_on_the_results": {"warnings": ["Alone, the slab of Nb₂₁S₈ has rearranged, moving an atom of S by 1.9 Å. Its bare levels are that slab's, and the work is measured against it."]}, "run_times": ["structure search with the learned potential PET-MAD and D3 (98 atoms): 157 s on 16 vCPUs (AMD EPYC).", "r²SCAN+rVV10 relaxation of a slab in our DFT code, 5 runs (40 to 98 atoms): 72 to 551 s each on 16 vCPUs (AMD EPYC, Intel Xeon).", "r²SCAN+rVV10 single point of a slab in our DFT code, 5 runs (40 to 98 atoms): 41 to 346 s each on 16 vCPUs (AMD EPYC, Intel Xeon)."]}